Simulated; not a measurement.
{"formula": "MgV4Rh5", "space_group": "P4/mmm", "property": "magnetic ground state among collinear orders", "method": {"name": "r²SCAN", "program": "dft", "known_error": "On metals of V to Ni other than oxides and halides in our tests, it told rightly whether a magnet has a net moment or is an antiferromagnet in 82 of 96, made strong magnets' net moments 14% too large on average, and gave moments to 13 of 22 that have no magnetic order. Its competing phases and elements may have used any of our builds. Put on one zero, their energies agreed within 0.13 meV per atom in nine of ten, but about one magnetic run in fifty ended in another state."}, "notes": ["The moments are spins alone, and a site's is that within a sphere whose radius is about 0.4 of its atom's shortest bond.", "A label such as V1 counts that element's sites, in the structure's order.", "Plain r²SCAN's moments in the antiferromagnetic metals that we tested were about right where the measured ones are large, but 1 to 2 μB too high where those are about 2 μB or less. Plain r²SCAN also gives moments, small or large, to many metals that have no magnetic order."], "caution": "Some of these results are doubtful; see the notes after them.", "structure": {"cell": {"a": 2.805, "c": 17.651}, "sites": [["Mg", "1a", 0, 0, 0], ["V", "2g", 0, 0, 0.1993], ["V", "2g", 0, 0, 0.3999], ["Rh", "1d", 0.5, 0.5, 0.5], ["Rh", "2h", 0.5, 0.5, 0.1085], ["Rh", "2h", 0.5, 0.5, 0.3012]], "relaxed_in": "r²SCAN", "starting_structure": "a calculated one from the Alexandria database"}, "values": {"magnetic_order": "antiferromagnetic", "kind_of_order_is_decided_in_this_method": false, "net_moment_μB_per_formula_unit": 0.0, "site_moments_μB": {"V1": [0.9, -0.9], "V2": [1.02, -1.02], "Rh2": [0.06, -0.06]}, "list_of_orders": [{"order": "the ground state's order (spins opposed in all of the V2–V2 pairs at 3.54 Å, all of the V1–V2 pairs at 3.54 Å and all of the V1–V1 pairs at 7.04 Å)", "energy_meV_per_magnetic_atom": -8.3}, {"order": "spins opposed in all of the V2–V2 pairs at 3.54 Å, all of the V1–V2 pairs at 3.54 Å and none of the V1–V1 pairs at 7.04 Å", "energy_meV_per_magnetic_atom": -7.4}, {"order": "spins opposed in all of the V2–V2 pairs at 3.54 Å, half of the V1–V2 pairs at 3.54 Å and none of the V1–V1 pairs at 7.04 Å", "energy_meV_per_magnetic_atom": -5.9}, {"order": "parallel spins", "energy_meV_per_magnetic_atom": 0}]}, "ground_state": {"method": "r²SCAN", "program": "dft", "energy_above_hull_meV_per_atom": 49}, "notes_on_the_results": {"notes": ["By their coarse meshes of k-points, the list's energies can be several meV off.", "The magnetic order is undecided, since the lowest states are too close to rank with confidence. One of them has a net moment of 2.0 μB per formula unit, and the values are for another. Spins are parallel out to 2.80 Å, and opposed in all of the V2–V2 pairs at 3.54 Å and in all of the V1–V2 pairs at 3.54 Å. The spins form alternating (001) layers, 3.5 to 7.0 Å apart.", "This is the lowest state found from 27 collinear starts. The list's distances and energies, per V, are from rougher runs with fewer k-points, on the structure relaxed from parallel spins. With the full k-points, and relaxed only where that promised a gain, this state lies 7.4 meV per V below parallel spins. Relaxing this order promised next to no gain, so its structure is the one to which the parallel start relaxed. The list leaves out further states, from −5.5 up."]}}